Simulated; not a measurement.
{"material": "amorphous Si₈₆C₁₄ at 2.431 g/cm³", "nominal_atomic_percent": {"C": 14.0, "Si": 86.0}, "how_its_cells_were_made": "Learned potentials (NEPs) cooled 6 melts of about 100 atoms (starting temperature 2800 to 3500 K) at 6.4 to 110 K/ps, at the stated density. Of several coolings of each, the amorphous one of lowest energy was annealed by the learned potential PET-MAD. The amorphous ones were 6 from the NEP fitted to PBEsol. VASP, in r²SCAN+rVV10 without spin, then relaxed each glass's atoms at 0 K. Springs hindered gas molecules from forming while it was hot. The density is an input. So fast a quench leaves far more dangling bonds than a real film has, and the composition may really crystallise or unmix.", "cells": 6, "density": {"method": "It's an input.", "g_per_cm3": 2.43}, "pressure": {"method": "The static pressure at that density, in r²SCAN+rVV10 by our DFT code.", "known_error": "It was within 1.5 GPa of VASP's in 19 films. It depends on the quench, and isn't a prediction of a deposited film's stress.", "gpa": -1.5}, "thermal_conductivity": {"method": "Calculated by the harmonic theory of Allen and Feldman, in r²SCAN+rVV10 without spin, by our plane-wave PAW DFT code. That relaxed each cell's atoms again at its volume, to 0.003 eV/Å, and found its force constants by perturbation theory, at 500 eV and the k-point (¼, ¼, ¼). They were interpolated to 4×4×4 wavevectors, with the long-ranged forces of the Born charges. Those forces are left out in cells 1, 3, 4, 5 and 6, where the filled and empty levels at that k-point, which may be a defect's, lie within 0.5 eV, and the levels there are smeared by 0.05 eV. A mode's diffusivity sums its couplings to the others by the heat flux, and we gave that sum's delta function a Gaussian's standard deviation of 1.2 meV, which is four spacings of the lower half of the modes. The modes have Bose–Einstein statistics, and the structure is frozen at every temperature. Anharmonicity, the long free paths of sound waves, any electrons' heat and a film's interfaces are left out.", "known_error": "It failed its check, and can read far too low. For 17 films of silicon nitride, silicon and carbon at room temperature, it gave a median 0.7 of the measured value, and 0.4 to 1.0 for eight in ten. It told them apart no better than one constant does. Hydrogenated silicon came out at a third of the measured value, and a bulk diamond-like carbon at under a tenth. Three carbon films read 0.8 to 1.5 at room temperature, and 0.4 to 0.9 at 100 K.", "numerical_tests": "In tests on ten networks' cells, more k-points moved the value at 300 K by 1% or less, and the Born charges' forces by up to 3%. Twice the atoms raised silicon's by 11%. VASP's force constants, with our own sum, agreed within about 1% in one cell.", "cautions": ["Some of these results are doubtful; see the notes after them."], "at_300_k_w_per_m_k": 0.726, "its_standard_error_over_the_cells": 0.009, "by_cell_at_300_k_w_per_m_k": {"1": 0.748, "2": 0.728, "3": 0.696, "4": 0.743, "5": 0.735, "6": 0.703}, "thermal_diffusivity_at_300_k_mm2_per_s": 0.405, "by_temperature_w_per_m_k": {"100 K": 0.413, "150 K": 0.558, "200 K": 0.643, "250 K": 0.693, "300 K": 0.726, "400 K": 0.761, "500 K": 0.779, "600 K": 0.79}, "notes_on_the_results": {"cautions": ["In every cell, halving or doubling the Gaussian changes the value at 100 K by 13 to 17%."]}}, "minimum_thermal_conductivity": {"method": "Cahill and Pohl's formula, for comparison, with the speeds of sound from Voigt's averages of VASP's r²SCAN+rVV10 elastic constants. For those a learned potential proposed how the ions follow a strain.", "known_error": "For 17 films, the value at 300 K was a median 0.75 of the measured one, and 0.55 to 1.5 for eight in ten. It told them apart no better than one constant does.", "longitudinal_and_transverse_speeds_km_per_s": [7.98, 4.72], "at_300_k_w_per_m_k": 1.1, "at_high_temperature_w_per_m_k": 1.4}, "thermodynamics": {"method": "Our harmonic sums over the same r²SCAN+rVV10 modes of our DFT code, at constant volume.", "known_error": "They weren't checked against measurements. They leave out anharmonicity, expansion, the glass transition and the configurational entropy.", "heat_capacity_j_per_g_k": {"100 K": 0.275, "150 K": 0.446, "200 K": 0.576, "250 K": 0.669, "300 K": 0.736, "400 K": 0.819, "500 K": 0.866, "600 K": 0.894}, "vibrational_entropy_at_300_k_j_per_k_and_mole_of_atoms": 18.3, "zero_point_energy_mev_per_atom": 68.0}, "vibrations": {"method": "Our sums over the same harmonic r²SCAN+rVV10 modes and Allen–Feldman diffusivities of our DFT code, with the cells pooled. A participation ratio is 1 where all atoms share a mode's energy equally.", "known_error": "They weren't checked against measurements. In four cells of various glasses, VASP's wavenumbers agreed within about 5 cm⁻¹ (root mean square). So small a cell describes the lowest band poorly, and overstates a localised mode's participation ratio.", "columns": ["per cent of the modes", "their mean diffusivity in mm²/s", "per cent of the conductivity at 300 K", "their mean participation ratio at Γ", "per cent of the infrared intensity at Γ, by the Born charges of cell 2"], "by_wavenumber_per_cm": {"0 to 100": [3.3, 1.648, 17.2, 0.31, 0.2], "100 to 200": [22.3, 0.555, 38.3, 0.48, 1.7], "200 to 300": [15.1, 0.504, 22.0, 0.45, 2.5], "300 to 400": [17.6, 0.32, 14.5, 0.43, 2.2], "400 to 500": [22.0, 0.145, 7.2, 0.33, 4.1], "500 to 600": [7.1, 0.046, 0.7, 0.14, 7.4], "600 to 700": [4.8, 0.017, 0.1, 0.05, 20.2], "700 to 800": [5.4, 0.022, 0.1, 0.05, 50.3], "800 to 900": [2.1, 0.013, 0.0, 0.04, 9.4], "900 to 1000": [0.3, 0.0, 0.0, 0.03, 2.1], "1000 to 1100": [0.1, 0.0, 0.0, 0.01, 0.0]}}, "run_times": ["r²SCAN+rVV10 relaxation, perturbation theory and Allen–Feldman sums in our DFT code, 5 runs (100 atoms): 581 to 767 s each on 16 vCPUs (AMD EPYC).", "r²SCAN+rVV10 relaxation, perturbation theory with a field and Allen–Feldman sums in our DFT code (100 atoms): 829 s on 16 vCPUs (AMD EPYC)."]}